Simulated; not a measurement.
{"formula": "LiTl2Br3", "space_group": "Pnma", "property": "orbital make-up of the electronic states", "method": {"name": "r²SCAN+rVV10, with Löwdin's projections of the states", "program": "our DFT code", "known_error": "In our tests on 61 crystals, our DFT code and VASP agreed within 0.05 eV on a centre and 1 point on a share nine times in ten, but another choice of orbitals often changes a share by 10 to 60% of itself, and typically moves a centre by 0.1 eV, or by 0.3 for an early metal's d and 0.7 for a metal's p."}, "notes": ["Our DFT code projects the states on free atoms' orbitals, made orthogonal by Löwdin's method, and our own script averages over energy, so counts and shares are approximate.", "A shell's centre is the mean energy of the middle 80% of its filled states, over all its element's atoms, and its marks are the means around their 10% and 90% points. Its count includes its share of the bonds, so a formally empty shell has one too.", "Energies are from the valence-band top, and states are counted down to −17 eV. A shell may have gaps between its marks, so its centre is a mean and needn't be a level. Weight in a distant band can pull a mark far out, and the centre too.", "The shares of the highest filled and the lowest empty state are means over any states that are degenerate with them. Those within 0.3 eV can differ, since a flatter band nearby can outweigh that state.", "The rest of the states lies in shells that aren't named, such as most elements' outer s, or in no orbital, as between the atoms. Most metals' empty p shells aren't projected on, so their neighbours' counts and shares take in part of that weight.", "These states are calculated without spin–orbit coupling, which would split Br 4p and Tl 6p.", "The remaining notes are on the crystal's structure and ground state.", "Without spin–orbit coupling, the gap in r²SCAN+rVV10 of a halide of Tl or Pb is typically about 10% too narrow.", "With spin–orbit coupling a gap in r²SCAN+rVV10 is usually too narrow, so it needn't be nearer the real one than the gap without."], "values": {"filled_shells": {"Tl 6s": {"electrons_per_atom": 1.9, "centre_eV": -3.66, "lower_mark_eV": -4.9, "upper_mark_eV": -0.6}, "Tl 6p": {"electrons_per_atom": 0.8, "centre_eV": null, "lower_mark_eV": null, "upper_mark_eV": -1.4}, "Br 4p": {"electrons_per_atom": 5.5, "centre_eV": -1.89, "lower_mark_eV": -3.5, "upper_mark_eV": -0.9}}, "shares_within_0.3_eV_of_the_valence_band_top_percent": {"Br 4p": 63, "Tl 6s": 34, "Tl 6p": 3, "the rest": 1}, "shares_within_0.3_eV_of_the_conduction_band_bottom_percent": {"Tl 6p": 81, "Br 4p": 7, "Tl 6s": 1, "the rest": 11}, "shares_of_the_highest_filled_state_percent": {"Br 4p": 62, "Tl 6s": 36, "Tl 6p": 1, "the rest": 1}, "shares_of_the_lowest_empty_state_percent": {"Tl 6p": 83, "Br 4p": 2, "Tl 6s": 1, "the rest": 14}}, "structure": {"cell": {"a": 9.158, "b": 4.437, "c": 18.016}, "sites": [["Li", "4c", 0.1345, 0.25, 0.1339], ["Tl", "4c", 0.0646, 0.25, 0.7095], ["Tl", "4c", 0.2449, 0.25, 0.4568], ["Br", "4c", 0.1973, 0.25, 0.2699], ["Br", "4c", 0.3778, 0.25, 0.0696], ["Br", "4c", 0.4883, 0.25, 0.6021]], "relaxed_in": "r²SCAN+rVV10", "starting_structure": "a calculated one from the Alexandria database"}, "ground_state": {"method": "r²SCAN+rVV10", "program": "our DFT code", "energy_above_hull_meV_per_atom": 17, "magnetic_order": "none"}, "notes_on_the_results": {"notes": ["Part of Tl 6p lies far down, among the s bands, which pull its lower mark down to −14.2 eV, and can pull its centre too, which comes out at −4.09 eV, so neither is given as a value."]}, "run_times": {"this_property": ["Our DFT code, r²SCAN+rVV10 single point with density of states (24 atoms, 54 k-points, 234-point k-mesh for the density of states): 66 s on 16 vCPUs (Intel Xeon)."]}}